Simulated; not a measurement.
{"step": "MoO2Br2* + B* → MoO2Br* + BBr*", "face": "Mo(111)", "about": "Part of a network of reactions for the thermal atomic layer deposition of Mo on itself. The slab was cut from the crystal at rev-vdW-DF2's lattice (a = 3.149 Å), and is 9.7 Å thick, with its lowest 50% of atoms held. In rev-vdW-DF2 its surface energy is 8% above that of the lowest face that was tried, (110). In rev-vdW-DF2's tests of this slab with Cl, CO and an adatom, a finer k-mesh than the energies' moved an energy of adsorption by up to 0.03 eV (1.5%), a wider cell (where the site was the same) by 0.010 eV (0.6%), and more held layers by 0.06 eV (3.7%), where the percentages are of those energies' mean size.", "method": "Plane-wave PAW DFT in our DFT code. rev-vdW-DF2 made the structures and vibrations, from starts that learned potentials proposed, and r²SCAN+rVV10, optB88-vdW and RPBE are single points on those structures. optB88-vdW is close kin to rev-vdW-DF2, so their agreement shows little, and RPBE has no dispersion, so it binds large fragments too weakly. A star marks what is adsorbed. Each fragment is alone in its cell on a clean face, where a film that grows is crowded and rough. Energies are electronic, with no zero-point energy unless they say so. The slab is Mo84, with its lowest 42 atoms held, in a cell of 1.20 nm² by 25 Å, with a dipole correction. Its k-mesh is 2×2 shifted for structures and 3×3 shifted for energies, which are extrapolated from a Gaussian smearing of 0.2 eV. Each energy had a search for lower electronic states. rev-vdW-DF2's also tested for a magnet, and the other methods have spin only where it found one. Wavenumbers are with the slab held still, so by the reduced mass the stretch of a bond to one of its atoms is too low, by up to about half where that atom is much the lighter. Reactants and products are each at their lowest found, and apart, from runs that aren't among those timed here. For a metal complex that any cycle doses, a whole silane, H2, O2, O3 and N2O, that is only among the forms in which it lands from the gas. Atoms count as bonded within 1.22 times the sum of their covalent radii plus 0.1 Å, and hollows of different stacking aren't told apart.", "search": "The learned potential PET-MAD began 36 scans and 80 guesses with the bonds half made, and refined the lowest. DFT tried 1 of the lowest paths, and a lower one may exist. Moves between sites and conformers are taken to be faster than the step. One calculator jumped between all these structures, which is the likely cause of any warning on its trajectory's energy.", "known_errors": ["Against 15 barriers of small molecules on Ru, Rh, Ir and NiAl, derived from measurements (three are those of functionals that match molecular beams, one of them RPBE), the mean absolute error was 0.41 eV (46% of the mean size) in rev-vdW-DF2, 0.50 (55%) in r²SCAN+rVV10, 0.35 (39%) in optB88-vdW and 0.16 (18%) in RPBE. On average rev-vdW-DF2 put the 7 from the gas 0.56 eV (77%) too low, the 5 splittings on the surface 0.29 eV (31%) too low and the 3 recombinations 0.28 eV (22%) too high. In rev-vdW-DF2, 29 differences between them of over 0.2 eV (0.87 on average) were 58% off, and 86% had the right sign. So rev-vdW-DF2 missed our pass mark (0.2 eV and 25%, with differences under 50% off and 85% right in sign). RPBE met it. Trends between faces are barely tested. No measured case had a halogen, a precursor or a large ligand, or was on Mo or a silicide.", "In all 26 whole reactions that were checked against tabulated enthalpies (of metal halides, carbonyls and RuO₄), all four methods put the way from the gaseous precursor to the film too far uphill, by a mean 1.6 to 1.9 eV a molecule (47% to 57% of the mean size). Their spread doesn't show this error, and how it's shared among the steps is unknown.", "A random 162 steps were searched again on PET-MAD alone, about three times as hard and from another seed. In rev-vdW-DF2 its top was over 0.1 eV lower (about 14% of a typical barrier) in 24, and that much higher in 11. Only 10 of the lower ones were converged saddles that lead to the products, and those were at most 0.5 eV lower.", "As a test of the program alone, VASP made r²SCAN+rVV10 single points on the same structures for 1099 steps of smaller fragments without spin. Its barriers differed from our DFT code's by a mean 0.004 eV (0.6% of their mean size), and by at most 0.03."], "outcome": "On the lowest proposed path DFT couldn't converge this step's saddle, so the barrier is only an estimate, which may be too high or too low. The top is no stationary point: DFT relaxed it with its reacting coordinates held where PET-MAD's path was highest, and with springs on any other bond within the adsorbate that was about to part. ", "in_rev-vdW-DF2": {"apart": {"MoO2Br2*": "Mo to 7 Mo; Br to 2 Mo (×2); O to 1 Mo; O to 2 Mo", "B*": "B to 7 Mo", "MoO2Br*": "Mo to 7 Mo; Br to 1 Mo; O to 2 Mo (×2)"}, "at_the_top": {"bonds_to_the_slab_Å": {"Mo1–Mo(s)": [2.54, 2.75, 2.76, 2.91, 3.02, 3.04, 3.19], "Br2–Mo(s)": [2.71, 2.72], "Br3–Mo(s)": [2.62], "O4–Mo(s)": [1.89], "O5–Mo(s)": [1.99, 2.09], "B6–Mo(s)": [2.22, 2.23, 2.3, 2.37]}, "own_bonds_Å": {"Mo1–Br2": 2.71, "Mo1–O4": 1.94, "Mo1–O5": 2.08, "Br3–B6": 2.37}, "bader_charge_e": -2.6, "bader_charges_e": {"Mo1": 0.89, "Br2": -0.53, "Br3": -0.44, "O4": -0.96, "O5": -1.05, "B6": -0.51}, "work_function_eV": {"clean": 4.27, "with_it": 4.66}, "d_band_centre_of_the_bonded_atoms_when_clean_eV": -0.17, "largest_move_of_a_slab_atom_Å": 0.32, "wavenumbers_cm-1": "52i 35 71 76 112 122 140 146 171 198 271 294 356 382 415 435 520 612", "structure_Å": "Mo1 0.00 0.00 1.02; Br2 1.36 -2.14 1.97; Br3 1.90 4.14 2.21; O4 -0.54 1.65 1.88; O5 -2.00 -0.54 1.22; B6 0.29 4.55 0.51; Mo(s) -0.01 -0.07 -1.52; Mo(s) 1.72 1.83 -0.70; Mo(s) -2.53 0.39 -0.57; Mo(s) 0.83 -2.58 -0.66; Mo(s) -0.76 2.53 0.23; Mo(s) 2.54 -0.54 0.13; Mo(s) -1.74 -2.13 0.06; Mo(s) 3.35 3.74 0.07; Mo(s) 0.86 4.26 -1.62; Mo(s) -1.74 4.83 -0.66; Mo(s) -0.01 6.71 0.04"}}, "notes": ["BBr* has no energy, as it relaxed to B* + Br*."], "run_times": ["a search for a fragment's poses with the learned potential PET-MAD (89 atoms): 1,003 s on 16 vCPUs (AMD EPYC).", "a search for a step's saddles with the learned potential PET-MAD (90 atoms): 1,107 s on 16 vCPUs (AMD EPYC).", "rev-vdW-DF2 search for a saddle and its ends in our DFT code, with the learned potential PET-MAD choosing the steps (90 atoms): 621 s on 16 vCPUs (AMD EPYC).", "rev-vdW-DF2 relaxation of a slab in our DFT code (84 atoms): 71 s on 16 vCPUs (Intel Xeon).", "rev-vdW-DF2 single point on a slab in our DFT code, with a search for lower electronic states, 3 runs (84 to 90 atoms): 55 to 929 s each on 16 vCPUs (AMD EPYC, Intel Xeon).", "r²SCAN+rVV10 single point on a slab in our DFT code, with a search for lower electronic states, 2 runs (84 to 90 atoms): 183 to 772 s each on 16 vCPUs (AMD EPYC, Intel Xeon).", "optB88-vdW single point on a slab in our DFT code, with a search for lower electronic states, 2 runs (84 to 90 atoms): 81 to 160 s each on 16 vCPUs (Intel Xeon).", "RPBE single point on a slab in our DFT code, with a search for lower electronic states, 2 runs (84 to 90 atoms): 50 to 168 s each on 16 vCPUs (AMD EPYC, Intel Xeon).", "rev-vdW-DF2 force constants of an adsorbate by finite differences in our DFT code (90 atoms): 1,317 s on 16 vCPUs (Intel Xeon)."]}